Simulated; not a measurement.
{"formula": "KRaGdWO6", "space_group": "F-43m", "property": "barrier to an ion's migration", "of": {"ion": "O", "charge": -2, "mechanism": "vacancy", "path": "the easiest"}, "method": {"name": "HSE06 in a supercell, on paths from nudged elastic bands in the learned potential PET-MAD", "program": "The DFT code, with UPET 0.3.1 and ASE 3.30 for the paths", "known_error": "In our tests on 21 barriers of charged defects in insulators, nearly all of them vacancies, HSE06 missed the measured one by 0.16 eV on average and was too low in 17, where r²SCAN missed by 0.13 eV; none of those tests was on a magnet."}, "notes": ["The barrier is the least energy, above the lowest form of one isolated vacancy, at which the hops that were found join into an endless path. The energy to make the vacancy, its binding to other defects, and zero-point motion are left out.", "The supercell has 80 atoms and repeats every 11.9 Å, with the crystal's lattice held. The vacancy is made by removing O²⁻, against a uniform background charge, so no polaron goes with it. The lattice is r²SCAN's, and HSE06's own could give another barrier. The potential has no notion of charge, so its own energies may be those of another charge.", "The potential's own figures and the size corrections come from structures that the learned potential PET-MAD relaxed and DFT didn't. The potential was trained on r²SCAN, and has no notion of charge.", "Each energy has its own size correction, for the strain between the defect and its periodic copies, which the potential finds in a cell of 320 atoms. By a sum over point charges, the charge's interaction with its copies makes the barrier too high by about 0.5 eV divided by the static permittivity, which wasn't calculated.", "HSE06 samples the supercell's whole zone with one special k-point.", "The search follows a limited number of forms and hops, and can miss a lower path.", "Fixed settings of the search for hops, unless a run says otherwise: BFGS relaxes the defect's forms to 0.015 eV/Å or for 150 steps, whichever comes first. Each hop is first relaxed halfway along, in up to 5 of the roomiest ways past the atoms in between. Only hops that may bear on a barrier, and a few more, get a band, by one of those ways. Another way gets one only if its middle lies below that band's top, so a lower way can be missed. A band starts with 5 to 9 images between its ends, and has springs of 1 eV/Å² and the improved tangent. FIRE moves it to 0.3 eV/Å or for 25 steps, and then, with its top image climbing and looser limits for the others, to 0.04 eV/Å or for 80 steps. A band that passes a resting place is split there. A top image that hasn't settled is then moved on its own, by BFGS. A hop is given up if its ends relax to other places, if over 0.12 eV/Å is left on its top image, or if an atom jumps over 2.2 Å between images. In a larger cell BFGS relaxes each form and saddle to 0.01 eV/Å or for 110 steps, with a saddle kept from moving along its unstable mode, or along its band if none is found. It counts as lost there if its fastest atom's distance to one of its 4 nearest neighbours changes by over 0.3 Å. Any band still running 120 minutes into the search is stopped, and so is any relaxation at 180 minutes.", "Fixed settings of the denser bands in PET-MAD: up to 12 hops that still have no saddle, and may decide the easiest path or the barrier that was asked for, get such bands from two starts, and keep the lower. Those have 7 to 35 images between their ends, whatever number the run has set, and springs of 5 eV/Å². FIRE moves them whole for up to 250 steps, and only then do their top images climb, by BFGS. They are given up 220 minutes into the search, and in this potential the search's other two limits on time are 180 minutes longer than usual.", "Fixed settings of DFT's correction of a hop: it takes up to 10 quasi-Newton steps, which start from the potential's force constants and move no atom over 0.2 Å. They end once the next is predicted to change the energy by under 0.02 eV, or 0.06 after the last that is allowed, and that change is added. A saddle whose first forces reach 0.15 eV/Å (rms) is also tested by a step off it, if any step is left. HSE06 takes its own such steps after the semilocal functional's, from that one's geometry and force constants wherever it has settled the cell.", "The values leave out spin–orbit coupling.", "The remaining notes are on the crystal's structure and ground state.", "Nearly all the compounds of Ra from which the hull is built are copies of like elements' compounds, so a missing competing phase is likelier than usual.", "The gap in r²SCAN is typically 20 to 30% too narrow, by our tests.", "r²SCAN can choose the wrong magnetic order, or give one to a crystal that really has none."], "caution": "Some of these results are doubtful; see the notes after them.", "values": {"barrier_eV": 1.39, "path_crosses_the_crystal": "in all three directions", "hops_calculated_in_DFT": [{"between": "two O sites", "length_Å": 3.24, "direction": "along ⟨110⟩", "saddle_above_the_lowest_form_eV": 1.39}], "neighbours_of_the_moving_ion": {"at_the_limiting_saddle": "1 Gd at 2.01 Å, 1 Ra at 2.48 Å and 1 K at 2.49 Å", "nearest_other_atom_there": "O at 3.07 Å", "nearest_Gd_there_had_they_not_moved": "1.80 Å", "nearest_Gd_when_it_is_on_its_lattice_site": "1 at 2.29 Å"}, "size_correction_in_the_barrier_eV": -0.03, "by_the_learned_potential_alone": {"barrier_eV": null, "energies_along_the_limiting_hop_without_size_correction_eV": [0.0, 0.11, 0.99, 1.55, 1.02, 0.14, 0.02], "limiting_hop_bows_by_Å": 0.3}}, "structure": {"cell": {"a": 8.445}, "sites": [["K", "4a", 0, 0, 0], ["Ra", "4b", 0.5, 0.5, 0.5], ["Gd", "4c", 0.25, 0.25, 0.25], ["W", "4d", 0.75, 0.75, 0.75], ["O", "24g", 0.5215, 0.25, 0.25]], "relaxed_in": "r²SCAN", "starting_structure": "a guess, made by putting other elements into another crystal's structure, with its cell estimated from like compounds, by learned potentials and a fit to DFT's volumes"}, "ground_state": {"method": "r²SCAN", "program": "dft", "energy_above_hull_meV_per_atom": 0, "magnetic_order": "ferromagnetic", "kind_of_order_is_decided_in_this_method": false}, "notes_on_the_results": {"notes": ["In PET-MAD the perfect supercell is slightly unstable: relaxed from small random shifts, its atoms end up to 0.19 Å from their sites, and its energy falls by 1.2 meV per atom, or 0.10 eV in all. The hops are those of the distorted supercell, with one of each kind standing for the rest, though sites that should be alike differ by 0.02 eV.", "The path also needs 1 other kind of hop, with a lower saddle, which this calculation left to the potential.", "For comparison, r²SCAN by the DFT code puts the limiting saddle 1.46 eV above the same form of the vacancy, with the same correction for the cell's size, where HSE06 has 1.39.", "The supercell's net moment is 56.0 μB with the vacancy at rest, and 56.0 at the saddle. Each was started from one pattern of spins, and other states of the spins or orbitals, which weren't searched, could shift the barrier.", "PET-MAD learned from calculations without spin, so its routes and energies leave out the effect of any moments.", "Only PET-MAD knows all of this crystal's elements, and by itself it can be far off for such open shells: in our tests its volumes were often 5% from DFT's, and sometimes over 13%.", "On the vacancy as r²SCAN had relaxed it, HSE06 found forces of 0.22 eV/Å (rms), and took 2 steps, which moved atoms by up to 0.04 Å. On the saddle as r²SCAN had relaxed it, HSE06 found forces of 0.19 eV/Å (rms), and took 1 step, which moved atoms by up to 0.10 Å.", "Of 5 candidate hops, the potential has a finished band for 2. With no correction for the cell's size, it has the limiting hop's top at 1.55 eV. The lowest hop that this calculation left to the potential is one of 2.73 Å along ⟨110⟩, with its top at 0.26 eV. Those with no finished band include one of 3.86 Å along ⟨100⟩, whose roughly relaxed middle lies at 0.31 eV.", "The potential's own barrier has no value, since the potential by itself can be far off for these elements. Taken as they stand, its energies give 1.52 eV.", "No second potential knows these elements, so none checks the first.", "The remaining notes are on the crystal's structure and ground state.", "The magnetic order is undecided, since the lowest states are too close to rank with confidence.", "The gap depends on the order: in r²SCAN and on the same k-points, another state, with opposed spins and no net moment, has a gap that is 0.08 eV wider."]}, "run_times": {"this_property": ["PBEsol+U single point (10 atoms, 16 k-points, spin-polarised): 14 s on 4 vCPUs (Intel Xeon).", "HSE06 single point, 2 runs (10 atoms, 4×4×4 k-mesh, spin-polarised): 31 to 43 s each on 16 vCPUs (Intel Xeon).", "HSE06 single point, 6 runs (79 atoms, 1 k-point, spin-polarised, charged cell): 2.0 to 2.5 min each on 32 vCPUs (Intel Xeon), summing to 14 min.", "r²SCAN single point (10 atoms, 4×4×4 k-mesh, spin-polarised): 18 s on 4 vCPUs (Intel Xeon).", "r²SCAN single point, 8 runs (79 atoms, 1 k-point, spin-polarised, charged cell): 75 s to 2.7 min each on 16 vCPUs, summing to 15 min.", "The learned potential PET-MAD, relaxations and nudged elastic bands for a vacancy's hops (79 atoms, at least 2 paths, minima and saddles relaxed again with 319 atoms): 6.0 min on 16 vCPUs (AMD EPYC).", "The learned potential PET-MAD, finite-difference Hessian to precondition DFT's steps, 2 runs (79 atoms): 98 to 99 s each on 4 vCPUs (AMD EPYC).", "Together these used 13 vCPU-hours."]}}